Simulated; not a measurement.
{"property": "hyperfine couplings of a paramagnetic defect, as ESR and ENDOR would see them", "host": "wurtzite GaN", "formula": "GaN", "defect": "Fe on a site of Ga next to Li on a site of Ga", "symbol": "Fe_Ga–Li_Ga", "charge": 0, "spin_S": "5/2", "method": "Every coupling is calculated by DFT, and not measured, in the plane-wave PAW program VASP 6.6.1 (a patched build), with the tensors as in Szász, Hornos, Marsman and Gali (Phys. Rev. B 88, 075202). Each is under its method's name: the screened hybrid HSE06; DD-PBE0, an unscreened hybrid with a share of 1/ε∞ = 0.184 of exact exchange (with ε∞ from r²SCAN in our DFT code); the meta-GGA r²SCAN; or the GGA PBEsol. With less exact exchange a trapped carrier tends to spread further. The cell has 156 sites, on r²SCAN's lattice from our DFT code, with the Γ point alone, a cutoff of 435 eV and the PAW files Fe_pv, Ga_d_GW, Li_sv_GW and N. The starting structure and the spin came from an earlier search over sites, shapes and spins, in r²SCAN and HSE06 in our DFT code. HSE06 relaxed it at that spin, aiming at forces under 0.05 eV/Å. Each method was then made self-consistent at that one structure and spin, from HSE06's orbitals. To show the one k-point's error, which is probably smaller in the hybrids, PBEsol was also run on a 2×2×2 Monkhorst–Pack mesh. The contact term includes VASP's perturbative term for the core's polarisation at Fe and N, which VASP finds with a GGA's potential in every method. It leaves out the frozen core's polarisation at Ga. No zero-field splitting is given, since this method can't give one for spins on heavier atoms or on separate anions. The calculation is scalar-relativistic, with no spin–orbit coupling, and so has no g shift and no orbital term. It has no vibrations either. Nuclear spins, moments and abundances are from EasySpin's table, after Stone (IAEA INDC(NDS)-0658 and 0650).", "lab_check": "For transition-metal guests' own nuclei, the method missed its check against 28 measured couplings: HSE06's median error in a coupling's size was 39%, with 8 within 30%. DD-PBE0's was 39%, r²SCAN's 51% and PBEsol's 48%. Even the 16 d³ and d⁵ ions of V to Fe, which have little orbital moment, were all too small in size in HSE06, by 30 to 57%. The 5 d⁷ and d⁸ ions of Co, Ni and Cu, whose orbital term is left out, were all too large, by 15 to 216%. For nuclei other than transition-metal guests' own, the method passed its check against 73 measured couplings of 45 centres: HSE06's median error in a coupling's size was 7%, with 65 within 30%. DD-PBE0's was 7%, r²SCAN's 10% and PBEsol's 19%. HSE06's median error in 16 measured quadrupole couplings' sizes was 8%, and 58 of 71 centres had the point group of their source's model. Signs weren't checked, and many of the measured values were read from abstracts or from others' tables. Another 8 measured centres have no finished calculation.", "known_error": "In tests in HSE06 on a few centres, the largest coupling of the atom with the most spin changed by up to 7% in a cell twice as large (5 centres, in SiC, AlN, Si₃N₄ and HfO₂), by up to 3% with a higher cutoff and finer grids (9 centres), and by under 1% when relaxed further (10). In the first two of those tests, weaker couplings changed by up to 11% and 6%. All of those were at the Γ point. For five more centres in smaller cells of InGaZnO₄, In₂O₃ and ZnO, three of them at a mean-value point, the higher cutoff and finer grids changed none by over 4%. In narrower gaps the spin reaches further, and the errors are larger: for Se⁺ in Si, in PBEsol, 512 sites on a mesh changed the nearest Si's coupling by about 20%, and a weaker one by over a factor of two. Each PAW file was tested on a few small radicals or free ions, against all-electron X2C in PySCF in the same functional, with the coupling's operator by our own code. Each isotope below has VASP's error in a for the worst test with s-like spin, and for the worst with pure p or d spin, whose a comes from polarisation alone, where there was such a test. Those errors are percentages of the all-electron HSE06 value, and a positive one lies on the side away from zero. With p or d spin, much of r²SCAN's and PBEsol's difference from HSE06 in a is this error in the core's treatment, so b and the atoms' spins compare the functionals more fairly. The field gradients weren't tested in that way. Quadrupole couplings of B, Zn, Ga, Ge and In may be somewhat off. Searching 61 defects again, with three times the random moves, found a lower state at 7 of their 183 stable charges (4%).", "definitions": "Couplings are for H = S·A·I, with the state's whole spin S, and include the sign of the isotope's magnetic moment. The isotropic part a is the contact term. The axial part b is half of the dipolar principal value of largest size, so an axial tensor has a + 2b along its axis and a − b across it. At g = 2, 28.0 MHz splits a line by 1 mT. Vzz is the electric field gradient's principal value of largest size, and η is |Vxx − Vyy|/|Vzz|. In the methods other than HSE06, b and Vzz are from the principal values whose axes lie nearest to HSE06's. An atom's spin is the net spin, in electrons, of all the space that is nearer to it than to any other atom, so a vacancy's is shared among its neighbours. The parts by angular momentum are those within its PAW sphere, which misses much of a diffuse orbital and can take in some of a neighbour's. Places are in Å from the defect's middle. They and the axes are in the Cartesian frame of the primitive cell below. A small v is a vacancy.", "notes": ["Another state, with Sz = 3/2, was relaxed too, and in HSE06 lies 0.02 eV below this one, which is too close to tell which is the ground state. That one has opposed spins, and so is a mixture of spin states, whose own energies usually lie further apart.", "In HSE06 the opposed spins add to -0.31, with up to -0.31 on one atom. If that is a further unpaired electron, and not just polarisation, one determinant isn't a pure spin state, and these couplings lack the projection on to one, which can change them by a third or more.", "In PBEsol and PBEsol on the mesh a level is partly filled, or a filled one lies above an empty one, so there the state isn't a gapped ground state at this spin.", "Spin lies in the d shell of Fe. Except in high-spin d⁵ and octahedral d³, the missing orbital term can change its couplings by up to a factor of three, or even their sign.", "The quadrupole coupling of Li may be somewhat too large. "], "structure_in_HSE06": {"in_words": "One Fe lies on a 4-fold site of Ga, with 4 N at 1.85 to 1.95 Å. One Li lies on a 4-fold site of Ga, with 4 N at 1.93 to 2.30 Å. Those two atoms are 3.17 Å apart.", "atoms_as_element_x_y_z_spin": ["Fe -0.75 0.51 -1.30 3.84", "Li 0.75 -0.51 1.30 0.01", "N -0.92 0.62 0.54 -0.31", "N 0.83 -2.30 0.60 0.02", "N 0.82 -0.40 -1.97 0.16", "N -2.35 -0.40 -1.93 0.12", "N -0.76 2.35 -1.93 0.11", "N 0.82 -0.38 3.26 0.00", "N 2.61 0.63 0.56 0.78"]}, "spin_on_all_atoms_by_element": {"HSE06": {"Fe": 3.84, "Ga": 0.11, "Li": 0.01, "N": 1.04}, "DD-PBE0": {"Fe": 3.68, "Ga": 0.12, "Li": 0.02, "N": 1.18}, "r²SCAN": {"Fe": 3.53, "Ga": 0.12, "Li": 0.02, "N": 1.33}, "PBEsol": {"Fe": 3.21, "Ga": 0.17, "Li": 0.02, "N": 1.59}, "PBEsol on the mesh": {"Fe": 3.21, "Ga": 0.18, "Li": 0.02, "N": 1.59}}, "isotopes": {"⁵⁷Fe": {"I": "1/2", "γ/2π_MHz/T": 1.379, "natural_abundance_percent": 2.119, "tests_on_radicals": {"with pure d spin": {"all_electron_a_in_HSE06_MHz": -40.0, "VASP's_error_percent": {"HSE06": -3, "r²SCAN": 23, "PBEsol": 2}}}}, "⁷Li": {"I": "3/2", "γ/2π_MHz/T": 16.548, "Q_barn": -0.04, "natural_abundance_percent": 92.41, "tests_on_radicals": {"with s-like spin": {"all_electron_a_in_HSE06_MHz": 385, "VASP's_error_percent": {"HSE06": -5, "r²SCAN": -7, "PBEsol": -4}}}}, "⁶⁹Ga": {"I": "3/2", "γ/2π_MHz/T": 10.248, "Q_barn": 0.171, "natural_abundance_percent": 60.108, "tests_on_radicals": {"with s-like spin": {"all_electron_a_in_HSE06_MHz": 1783, "VASP's_error_percent": {"HSE06": -1, "r²SCAN": -3, "PBEsol": 0}}, "with pure p spin": {"all_electron_a_in_HSE06_MHz": -310, "VASP's_error_percent": {"HSE06": 22, "r²SCAN": 31, "PBEsol": 5}}, "VASP's_error_in_b_in_HSE06_percent": -2}}, "¹⁴N": {"I": "1", "γ/2π_MHz/T": 3.078, "Q_barn": 0.02044, "natural_abundance_percent": 99.632, "tests_on_radicals": {"with s-like spin": {"all_electron_a_in_HSE06_MHz": 127, "VASP's_error_percent": {"HSE06": 2, "r²SCAN": 13, "PBEsol": 5}}, "with pure p spin": {"all_electron_a_in_HSE06_MHz": 26.2, "VASP's_error_percent": {"HSE06": 6, "r²SCAN": 67, "PBEsol": 22}}, "VASP's_error_in_b_in_HSE06_percent": 3}}}, "about_the_shells": "No symmetry was imposed on the runs. The approximate point group has those of the crystal's operations that keep the nearby atoms within 0.07 Å (0.2 Å in a flexible network, if its bonds match), and the main spins and their couplings within 15%, in HSE06 or on a mesh if one was run. Spins and tensors are averaged over it, since the supercell and its k-point often have less symmetry than the defect. Where they split like nuclei by more than that, the group found is too low. A shell is the nuclei of one element that lie about as far from the defect's middle and whose principal values match within about 5% of the largest, by symmetry or by chance. Its values are their mean, and its place, neighbours and axis are those of one of them. Only the defect's own atoms, those with the most spin and the most strongly coupled are given, and none that lies nearly as close to the defect's image in the next cell. The values are for one frozen structure, whose spin can be gathered on fewer atoms than ESR finds. A real centre that hops or tunnels between like distortions shows their average, and one on another of the host's sites may differ.", "approximate_point_group": "C1", "shells": [{"nucleus": "⁵⁷Fe", "count": 1, "role": "the defect's own and the one with the most spin in HSE06", "place_Å": "-0.75 0.51 -1.30", "neighbours": "4 N at 1.85 to 1.95 Å", "spin_on_each_atom": {"HSE06": 3.841, "DD-PBE0": 3.684, "r²SCAN": 3.531, "PBEsol": 3.215, "PBEsol on the mesh": 3.205}, "spin_in_its_sphere_in_HSE06": {"s": 0.018, "p": 0.079, "d": 3.66}, "isotropic_a_MHz": {"HSE06": -12.7, "DD-PBE0": -11.8, "r²SCAN": -8.56, "PBEsol": -9.14, "PBEsol on the mesh": -9.12}, "core's_part_of_a_in_HSE06_MHz": -25.3, "axial_b_MHz": {"HSE06": -1.12, "DD-PBE0": -1.32, "r²SCAN": -1.43, "PBEsol": -1.73, "PBEsol on the mesh": -1.75}, "principal_values_in_HSE06_MHz": [-14.9, -11.8, -11.4], "axis_of_b_in_HSE06": "-0.37 0.19 0.91"}, {"nucleus": "⁷Li", "count": 1, "role": "the defect's own", "place_Å": "0.75 -0.51 1.30", "from_the_nearest_atom_with_the_most_spin_Å": 3.17, "neighbours": "4 N at 1.93 to 2.30 Å", "spin_on_each_atom": {"HSE06": 0.014, "DD-PBE0": 0.017, "r²SCAN": 0.018, "PBEsol": 0.022, "PBEsol on the mesh": 0.023}, "spin_in_its_sphere_in_HSE06": {"p": 0.001}, "isotropic_a_MHz": {"HSE06": -0.48, "DD-PBE0": -0.65, "PBEsol": -0.66, "PBEsol on the mesh": -0.76}, "axial_b_MHz": {"HSE06": -0.74, "DD-PBE0": -0.69, "r²SCAN": -0.63, "PBEsol": -0.5, "PBEsol on the mesh": -0.51}, "principal_values_in_HSE06_MHz": [-1.97, 0.6, -0.07], "axis_of_b_in_HSE06": "-0.50 0.80 0.33", "quadrupole_coupling_eQVzz/h_MHz": {"HSE06": 0.31, "DD-PBE0": 0.29, "r²SCAN": 0.28, "PBEsol": 0.23, "PBEsol on the mesh": 0.24}, "η_in_HSE06": 0.96}, {"nucleus": "⁶⁹Ga", "count": 1, "place_Å": "-0.79 2.41 1.28", "from_the_nearest_atom_with_the_most_spin_Å": 3.21, "neighbours": "4 N at 1.94 to 1.95 Å", "spin_on_each_atom": {"HSE06": 0.018, "DD-PBE0": 0.018, "r²SCAN": 0.02, "PBEsol": 0.023, "PBEsol on the mesh": 0.023}, "spin_in_its_sphere_in_HSE06": {"s": 0.006, "p": 0.017, "d": -0.002}, "isotropic_a_MHz": {"HSE06": 19.9, "DD-PBE0": 18.3, "r²SCAN": 18.8, "PBEsol": 17.1, "PBEsol on the mesh": 17.7}, "axial_b_MHz": {"HSE06": 1.7, "DD-PBE0": 1.85, "r²SCAN": 2.03, "PBEsol": 2.37, "PBEsol on the mesh": 2.37}, "principal_values_in_HSE06_MHz": [23.3, 18.4, 17.9], "axis_of_b_in_HSE06": "0.10 0.93 0.35", "quadrupole_coupling_eQVzz/h_MHz": {"HSE06": 9.9, "DD-PBE0": 9.21, "r²SCAN": 8.06, "PBEsol": 8.22, "PBEsol on the mesh": 8.4}, "η_in_HSE06": 0.44}, {"nucleus": "⁶⁹Ga", "count": 1, "place_Å": "-2.41 -0.41 1.28", "from_the_nearest_atom_with_the_most_spin_Å": 3.2, "neighbours": "4 N at 1.93 to 1.96 Å", "spin_on_each_atom": {"HSE06": 0.018, "DD-PBE0": 0.018, "r²SCAN": 0.02, "PBEsol": 0.023, "PBEsol on the mesh": 0.023}, "spin_in_its_sphere_in_HSE06": {"s": 0.006, "p": 0.017, "d": -0.001}, "isotropic_a_MHz": {"HSE06": 19.0, "DD-PBE0": 17.5, "r²SCAN": 18.0, "PBEsol": 17.0, "PBEsol on the mesh": 17.2}, "axial_b_MHz": {"HSE06": 1.76, "DD-PBE0": 1.92, "r²SCAN": 2.11, "PBEsol": 2.45, "PBEsol on the mesh": 2.45}, "principal_values_in_HSE06_MHz": [22.5, 17.5, 16.9], "axis_of_b_in_HSE06": "0.75 0.56 -0.35", "quadrupole_coupling_eQVzz/h_MHz": {"HSE06": 12.2, "DD-PBE0": 11.5, "r²SCAN": 10.1, "PBEsol": 10.0, "PBEsol on the mesh": 10.2}, "η_in_HSE06": 0.35}, {"nucleus": "⁶⁹Ga", "count": 1, "place_Å": "2.40 2.41 1.31", "from_the_nearest_atom_with_the_most_spin_Å": 4.51, "neighbours": "4 N at 1.93 to 1.95 Å", "spin_on_each_atom": {"HSE06": -0.005, "DD-PBE0": -0.004, "r²SCAN": -0.006, "PBEsol": 0.0, "PBEsol on the mesh": -0.001}, "spin_in_its_sphere_in_HSE06": {"s": -0.006, "p": -0.01, "d": 0.01}, "isotropic_a_MHz": {"HSE06": -21.0, "DD-PBE0": -20.1, "r²SCAN": -21.0, "PBEsol": -14.8, "PBEsol on the mesh": -14.6}, "axial_b_MHz": {"HSE06": 0.27, "DD-PBE0": 0.34, "r²SCAN": 0.35, "PBEsol": 0.47, "PBEsol on the mesh": 0.46}, "principal_values_in_HSE06_MHz": [-21.3, -21.1, -20.4], "axis_of_b_in_HSE06": "0.37 0.87 0.31", "quadrupole_coupling_eQVzz/h_MHz": {"HSE06": 13.6, "DD-PBE0": 13.2, "r²SCAN": 12.2, "PBEsol": 10.5, "PBEsol on the mesh": 10.6}, "η_in_HSE06": 0.11}, {"nucleus": "¹⁴N", "count": 1, "place_Å": "2.61 0.63 0.56", "from_the_nearest_atom_with_the_most_spin_Å": 3.84, "neighbours": "3 Ga at 1.94 to 1.96 Å and 1 Li at 2.30 Å", "spin_on_each_atom": {"HSE06": 0.781, "DD-PBE0": 0.742, "r²SCAN": 0.692, "PBEsol": 0.499, "PBEsol on the mesh": 0.529}, "spin_in_its_sphere_in_HSE06": {"s": 0.02, "p": 0.513}, "isotropic_a_MHz": {"HSE06": 5.4, "DD-PBE0": 4.81, "r²SCAN": 9.36, "PBEsol": 2.91, "PBEsol on the mesh": 3.11}, "core's_part_of_a_in_HSE06_MHz": -7.31, "axial_b_MHz": {"HSE06": 7.24, "DD-PBE0": 6.94, "r²SCAN": 6.56, "PBEsol": 4.58, "PBEsol on the mesh": 4.84}, "principal_values_in_HSE06_MHz": [19.9, -1.9, -1.78], "axis_of_b_in_HSE06": "0.81 0.49 -0.33", "quadrupole_coupling_eQVzz/h_MHz": {"HSE06": 4.43, "DD-PBE0": 4.11, "r²SCAN": 3.59, "PBEsol": 1.85, "PBEsol on the mesh": 2.11}, "η_in_HSE06": 0.04}, {"nucleus": "⁶⁹Ga", "count": 1, "place_Å": "4.05 -0.44 1.30", "from_the_nearest_atom_with_the_most_spin_Å": 5.54, "neighbours": "4 N at 1.93 to 1.95 Å", "spin_on_each_atom": {"HSE06": -0.006, "DD-PBE0": -0.005, "r²SCAN": -0.007, "PBEsol": -0.002, "PBEsol on the mesh": -0.002}, "spin_in_its_sphere_in_HSE06": {"s": -0.006, "p": -0.011, "d": 0.009}, "isotropic_a_MHz": {"HSE06": -19.6, "DD-PBE0": -18.7, "r²SCAN": -19.4, "PBEsol": -13.9, "PBEsol on the mesh": -14.2}, "axial_b_MHz": {"HSE06": 0.2, "DD-PBE0": 0.27, "r²SCAN": 0.31, "PBEsol": 0.44, "PBEsol on the mesh": 0.45}, "principal_values_in_HSE06_MHz": [-19.9, -19.7, -19.2], "axis_of_b_in_HSE06": "0.99 0.01 0.14", "quadrupole_coupling_eQVzz/h_MHz": {"HSE06": 14.1, "DD-PBE0": 13.6, "r²SCAN": 12.5, "PBEsol": 10.8, "PBEsol on the mesh": 11.1}, "η_in_HSE06": 0.28}, {"nucleus": "¹⁴N", "count": 1, "place_Å": "-0.92 0.62 0.54", "from_the_nearest_atom_with_the_most_spin_Å": 1.85, "neighbours": "1 Fe at 1.85 Å, 2 Ga at 1.95 to 1.96 Å and 1 Li at 2.15 Å", "spin_on_each_atom": {"HSE06": -0.31, "DD-PBE0": -0.184, "r²SCAN": -0.054, "PBEsol": 0.101, "PBEsol on the mesh": 0.097}, "spin_in_its_sphere_in_HSE06": {"s": -0.002, "p": -0.227}, "isotropic_a_MHz": {"HSE06": 2.11, "DD-PBE0": 2.71, "r²SCAN": 3.06, "PBEsol": 3.73, "PBEsol on the mesh": 3.73}, "core's_part_of_a_in_HSE06_MHz": 3.19, "axial_b_MHz": {"HSE06": -5.12, "DD-PBE0": -4.16, "r²SCAN": -3.16, "PBEsol": -1.97, "PBEsol on the mesh": -1.99}, "principal_values_in_HSE06_MHz": [8.29, -8.13, 6.15], "axis_of_b_in_HSE06": "0.63 -0.37 0.68", "quadrupole_coupling_eQVzz/h_MHz": {"HSE06": 3.71, "DD-PBE0": 3.07, "r²SCAN": 2.28, "PBEsol": 1.56, "PBEsol on the mesh": 1.6}, "η_in_HSE06": 0.32}], "agreement_between_methods": {"about": "Each is against HSE06. The overlap is 1 − Σ|s − s′|/Σ(|s| + |s′|) over all atoms, and is 1 where their spins are the same. The counts and the mean are over the shells above that have a principal value of 5 MHz or more in HSE06, and the mean is of the changes' sizes, in the principal value whose axis lies nearest to that of HSE06's largest.", "DD-PBE0": {"overlap_of_the_atoms'_spins": 0.96, "shells_with_the_same_sign_of_a": "7 of 7", "same_strongest_shell": true, "mean_change_in_the_largest_principal_value_percent": 4}, "r²SCAN": {"overlap_of_the_atoms'_spins": 0.92, "shells_with_the_same_sign_of_a": "7 of 7", "same_strongest_shell": true, "mean_change_in_the_largest_principal_value_percent": 8}, "PBEsol": {"overlap_of_the_atoms'_spins": 0.83, "shells_with_the_same_sign_of_a": "7 of 7", "same_strongest_shell": true, "mean_change_in_the_largest_principal_value_percent": 20}}, "host_crystal": {"space_group": "P6_3mc", "primitive_cell_Å": ["3.1839 0.0000 0.0000", "-1.5920 2.7574 0.0000", "0.0000 0.0000 5.1846"], "supercell_matrix": [[3, -1, 1], [-2, -3, 2], [1, -2, -2]], "nearest_image_Å": 12.6}, "run_times": ["a rough start in PBEsol or PBEsol+U, an HSE06 relaxation, and the couplings in HSE06 and then in the three other methods, and in PBEsol on a mesh, in VASP (156 atoms): 13,485 s on 32 vCPUs (Intel Xeon).", "a rough start in PBEsol or PBEsol+U and an HSE06 relaxation of the other state, in VASP (156 atoms): 25,870 s on 32 vCPUs (Intel Xeon)."]}